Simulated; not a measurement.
{"formula": "Tl2Pb2Se3", "space_group": "C2/m", "property": "spin–orbit splittings at the band edges", "method": {"name": "r²SCAN with spin–orbit coupling", "program": "dft", "known_error": "In our tests on 11 semiconductors with no atom heavier than tellurium, r²SCAN's split-off energies were typically 5% under the measured ones (in Carrier and Wei, arXiv:cond-mat/0403409), while its gaps are usually too narrow, and its spin splittings have had only one test against measurement (Sakano et al., arXiv:1205.3005)."}, "notes": ["The bands, and so the gap, were made self-consistent with spin–orbit coupling, with no atom moved.", "The crystal has an inversion, which with time reversal keeps every level twofold, so no band's spins are split.", "Coordinates of k are in the reciprocal axes of the conventional cell.", "The remaining notes are on the crystal's structure and ground state.", "The ground state's two gaps alone don't show whether spin–orbit coupling has inverted the bands.", "Without spin–orbit coupling, the gap in r²SCAN+rVV10 of a compound of Pb, Bi or Po can be far wider than the real one, as it is in PbTe and Bi₂Te₃.", "With spin–orbit coupling a gap in r²SCAN+rVV10 is usually too narrow, unless the bands are inverted, so it needn't be nearer the real one than the gap without."], "caution": "Some of these results are doubtful; see the notes after them.", "values": {"r²SCAN_gap_without_the_coupling_eV": 0.54, "r²SCAN_gap_with_the_coupling_eV": 0.36, "valence_top_at": "zone-boundary point k = (1, 0, 0)", "conduction_bottom_at": "zone-boundary point k = (0.5, 0.5, −0.5)", "valence_spin_splitting_meV": 0, "valence_spin_splitting_coefficient_α_eV_Å": 0, "conduction_spin_splitting_meV": 0, "conduction_spin_splitting_coefficient_α_eV_Å": 0}, "structure": {"cell": {"a": 14.459, "b": 4.318, "c": 6.818, "beta": 93.45}, "sites": [["Tl", "4i", 0.109, 0, 0.4049], ["Pb", "4i", 0.3685, 0, 0.1351], ["Se", "2a", 0, 0, 0], ["Se", "4i", 0.2746, 0, 0.7646]], "relaxed_in": "r²SCAN+rVV10", "starting_structure": "a calculated one from the Alexandria database"}, "ground_state": {"method": "r²SCAN+rVV10", "program": "dft", "energy_above_hull_meV_per_atom": 32, "magnetic_order": "none"}, "notes_on_the_results": {"notes": ["In so narrow a gap the coupling may have inverted the bands, which this calculation doesn't check.", "Without the coupling, neither edge is a threefold level that lies clear of the other bands, so no split-off energy is given."]}, "run_times": {"this_property": ["r²SCAN single point, 2 runs (7 atoms): 6 s (48 k-points) and 20 s (200 k-points) on 4 vCPUs (Intel Xeon 6975P-C).", "r²SCAN single point with band energies, 3 runs (7 atoms, 135 k-points): from 13 s (bands at 11 k-points) to 36 s (bands at 197 k-points) on 4 vCPUs (Intel Xeon), summing to 82 s.", "r²SCAN+SOC single point with band energies (7 atoms, 80 k-points, with a search for the band edges over many further k-points): 6 s on 16 vCPUs (AMD EPYC).", "Together these used 8.8 vCPU-minutes."]}}